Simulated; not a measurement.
{"formula": "Ba3Fe3NbSi2O14", "space_group": "P321", "property": "magnetic ordering temperature, exchange couplings and magnons", "method": {"name": "r²SCAN+U (U = 2.5 eV on Fe) fit to collinear orders' energies, with a classical Monte Carlo", "program": "The DFT code and UppASD 6.0.2", "known_error": "On oxides and fluorides with a U it was mostly too low, and came within a quarter of the measured ordering temperature for 7 of 9 in our first test but only 1 of 11 in a second, where it gave 0.1 to 2 times the measured one, and it was far too high for a ferromagnetic iodide."}, "notes": ["These values belong to the calculated collinear order, which may well not be the real one, and another order would have others.", "The couplings are from the energies of collinear orders, with the relaxed crystal held. 11 runs were made, in cells of up to 46 atoms. The k-meshes have 16 to 36 points.", "The model leaves out anisotropy, which can hold a collinear order against a small gain.", "The Curie–Weiss temperature is much rougher than an ordering temperature, and can have the wrong sign where couplings compete.", "A coupling's neighbours are the number of such pairs that an atom of its first site has, on average.", "With the same couplings, quantum spins S would have mean-field and Curie–Weiss temperatures (S + 1)/S times as large as these classical ones.", "With a U the couplings and magnons may still be too strong. Classical spins order too low, which can hide that in the temperature.", "The remaining notes are on the crystal's structure and ground state.", "In our tests on oxides, the gap in r²SCAN with a U missed measured ones by 0.5 eV on average, and was about as often too wide as too narrow.", "r²SCAN+U can choose the wrong magnetic order, or give one to a crystal that really has none."], "caution": "Some of these results are doubtful; see the notes after them.", "structure": {"cell": {"a": 8.577, "c": 5.249}, "sites": [["Ba", "3e", 0.4317, 0, 0], ["Fe", "3f", 0.7478, 0, 0.5], ["Nb", "1a", 0, 0, 0], ["Si", "2d", "1/3", "2/3", 0.5234], ["O", "2d", "1/3", "2/3", 0.219], ["O", "6g", 0.1007, 0.2158, 0.2239], ["O", "6g", 0.1769, 0.7016, 0.6476]], "relaxed_in": "r²SCAN+U (U = 2.5 eV on Fe)", "starting_structure": "a calculated one from the Materials Project"}, "values": {"curie_temperature_K": null, "mean_field_temperature_K": null, "curie_weiss_temperature_K": -128, "model_keeps_the_order": false, "magnon_bandwidth_meV": null, "mean_spins_with_what_they_induce_μB": {"Fe": 5.0}, "chief_couplings": [{"pair": "Fe–Fe", "distance_Å": 3.75, "neighbours": 2, "spins": "67% opposed", "J_meV": -6.85}, {"pair": "Fe–Fe", "distance_Å": 5.25, "neighbours": 2, "spins": "parallel", "J_meV": -0.73}, {"pair": "Fe–Fe", "distance_Å": 5.65, "neighbours": 4, "spins": "67% opposed", "J_meV": -2.46}, {"pair": "Fe–Fe", "distance_Å": 6.45, "neighbours": 2, "spins": "67% opposed", "J_meV": -4.03}]}, "measured": ["The measured magnetic order is antiferromagnetic, helical along c, with moments at 120° in each triangle, at 1.5 K, by neutron diffraction, on a powder and a single crystal (Marty et al., arXiv:0903.4950, 2009).", "The measured Néel temperature is 27 K, by neutron diffraction, on a single crystal (Stock et al., arXiv:1007.4216, 2010).", "The measured Weiss temperature is −173 K, from the magnetic susceptibility (Marty et al., arXiv:0903.4950, 2009).", "A real order can be non-collinear, or repeat over a longer distance than any of the few arrangements that are calculated.", "A measured Weiss temperature is the intercept of a fit, and depends on the range that is fitted and on the crystal field as well as on the exchange.", "Measured: Curie-Weiss temperature -180 K.", "Measured: Curie-Weiss temperature -175 K (langasite, approximate)."], "ground_state": {"method": "r²SCAN+U", "program": "dft", "energy_above_hull_meV_per_atom": 3, "magnetic_order": "ferrimagnetic", "kind_of_order_is_decided_in_this_method": false}, "notes_on_the_results": {"notes": ["They are fitted to E = −Σ J e·e over pairs of unit vectors, so a positive J favours parallel spins. There are 4 couplings, out to 6.4 Å, which take in those of longer bonds. The fit misses the energies by 0.03 meV per spin, where those energies span 21 meV per spin.", "All of one atom's couplings add up to: Fe +9.08 meV. In such a sum each counts as positive where it favours this order. In the model, parallel spins lie 21 meV per spin above this order, with the structure held.", "Cooled in UppASD, the model ends in a spiral or canted state, 5.1 meV per spin below this order. That gain is 52.7% of the cooled state's energy. In that state the Fe–Fe pairs at 3.75 Å that are parallel in this order have a mean cosine of −0.50, and the Fe–Fe pairs at 6.45 Å that are parallel in this order have a mean cosine of −0.98.", "In a classical Monte Carlo (UppASD) the cooled state orders at 40 K, against 74 K in mean field. Since that state isn't the collinear order that was calculated, neither of its temperatures is given as a value. In a ferrimagnet the Curie–Weiss temperature describes only the susceptibility far above the transition, and says little about the transition itself.", "The remaining notes are on the crystal's structure and ground state.", "The magnetic order is undecided, since most of the net moment is that of Fe spins, alone or in chains or layers, on which the other spins' couplings largely cancel, and no order was obtained that differs only in that these alternate.", "A non-collinear magnetic order, of which none was calculated, is likely to be lower."]}, "run_times": {"this_property": ["r²SCAN+U single point, 10 runs (spin-polarised): from 16 s (46 atoms, 18 k-points) to 91 s (46 atoms, 16 k-points) on 16 vCPUs, summing to 6.6 min.", "r²SCAN+U single point (23 atoms, 36 k-points, spin-polarised): 74 s on 4 vCPUs (Intel Xeon).", "UppASD, classical Heisenberg Monte Carlo temperature scan with the model's ground state (3 spins and 15 couplings per cell, supercells of some thousands of spins): 57 s on 16 vCPUs (AMD EPYC).", "Together these used 2.1 vCPU-hours."]}}